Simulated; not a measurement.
{"formula": "Ba2Fe2OS2F2", "space_group": "I4/mmm", "property": "orbital make-up of the electronic states", "method": {"name": "r²SCAN, with Löwdin's projections of the states", "program": "our DFT code", "known_error": "In our tests on 61 crystals, our DFT code and VASP agreed within 0.05 eV on a centre and 1 point on a share nine times in ten, but another choice of orbitals often changes a share by 10 to 60% of itself, and typically moves a centre by 0.1 eV, or by 0.3 for an early metal's d and 0.7 for a metal's p."}, "notes": ["Our DFT code projects the states on free atoms' orbitals, made orthogonal by Löwdin's method, and our own script averages over energy, so counts and shares are approximate.", "A shell's centre is the mean energy of the middle 80% of its filled states, over all its element's atoms, and its marks are the means around their 10% and 90% points. Its count includes its share of the bonds, so a formally empty shell has one too.", "What a shell has below the lowest energy that is counted, as in the 2s bands of N, O and F, is left out, so its count can be short.", "Energies are from the valence-band top, and states are counted down to −12 eV, or −17 for Ba 5p. A shell may have gaps between its marks, so its centre is a mean and needn't be a level. Weight in a distant band can pull a mark far out, and the centre too.", "The shares of the highest filled and the lowest empty state are means over any states that are degenerate with them. Those within 0.3 eV can differ, since a flatter band nearby can outweigh that state.", "The rest of the states lies in shells that aren't named, such as most elements' outer s, or in no orbital, as between the atoms. Most metals' empty p shells aren't projected on, so their neighbours' counts and shares take in part of that weight.", "The empty d shell of Ba is projected on for the shares, and not for the counts.", "The d shell of Ba is wide enough to take in part of the neighbours' states, so its weight in the filled states can be too high.", "These states are calculated without spin–orbit coupling, which would split Ba 5p.", "The remaining notes are on the crystal's structure and ground state.", "r²SCAN can choose the wrong magnetic order, or give one to a crystal that really has none.", "r²SCAN puts the magnetic metals Cr, Fe and Co too low in energy beside many of their compounds, so this crystal's energy above the hull may be too high."], "caution": "The crystal's structure or ground state is in some doubt; see the notes after the results.", "structure": {"cell": {"a": 4.106, "c": 19.222}, "sites": [["Ba", "4e", 0, 0, 0.1659], ["Fe", "4c", 0, 0.5, 0], ["O", "2a", 0, 0, 0], ["S", "4e", 0, 0, 0.4147], ["F", "4d", 0, 0.5, 0.25]], "relaxed_in": "r²SCAN", "starting_structure": "a measured one from the Crystallography Open Database"}, "values": {"filled_shells": {"Ba 5p": {"electrons_per_atom": 5.9, "centre_eV": -12.7, "lower_mark_eV": -13.4, "upper_mark_eV": -11.3}, "Fe 3d": {"electrons_per_atom": 6.3, "centre_eV": -3.04, "lower_mark_eV": -5.5, "upper_mark_eV": -0.4}, "O 2p": {"electrons_per_atom": 5.2, "centre_eV": -5.04, "lower_mark_eV": -6.9, "upper_mark_eV": -2.0}, "S 3p": {"electrons_per_atom": 5.1, "centre_eV": -3.06, "lower_mark_eV": -5.0, "upper_mark_eV": -1.2}, "F 2p": {"electrons_per_atom": 5.7, "centre_eV": -5.29, "lower_mark_eV": -5.7, "upper_mark_eV": -4.8}}, "shares_within_0.3_eV_of_the_valence_band_top_percent": {"Fe 3d": 90, "S 3p": 4, "Ba 5d": 2, "O 2p": 1, "the rest": 3}, "shares_within_0.3_eV_of_the_conduction_band_bottom_percent": {"Fe 3d": 88, "O 2p": 7, "S 3p": 2, "the rest": 3}, "shares_of_the_highest_filled_state_percent": {"Fe 3d": 95, "S 3p": 2, "Ba 5d": 1, "the rest": 2}, "shares_of_the_lowest_empty_state_percent": {"Fe 3d": 85, "O 2p": 7, "S 3p": 3, "the rest": 4}}, "ground_state": {"method": "r²SCAN", "program": "our DFT code", "energy_above_hull_meV_per_atom": 39, "magnetic_order": "antiferromagnetic"}, "notes_on_the_results": {"notes": ["The highest energy at which Ba 5p holds most of the states is −11.81 eV, and the next band begins 4.45 eV above that.", "The remaining notes are on the crystal's structure and ground state.", "Without a U, the gap in r²SCAN of a compound with moments on an open d shell can be several times too narrow."]}, "run_times": {"this_property": ["Our DFT code, r²SCAN single point with density of states, 2 runs (36 atoms, 48 k-points, 294-point k-mesh for the density of states, spin-polarised): 3.6 to 4.0 min each on 16 vCPUs (AMD EPYC).", "Of these, the runs added for the analysis of the shells (methods run: r²SCAN) used 57 vCPU-minutes.", "Of these, the runs added for the analysis of the band edges (methods run: r²SCAN) used 65 vCPU-minutes.", "A calculation may also rest on runs that weren't added for it."]}}